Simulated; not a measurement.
{"formula": "Y2Mo3O12", "space_group": "P-42_1m", "property": "point defect", "of": {"defect": "O vacancy", "site": ["O", "8f", 0.0407, 0.8095, 0.0967]}, "method": {"name": "DD-RSH-CAM supercell at one k-point, with the atoms held where r²SCAN left them after a search in PBEsol, and corrected for its size", "program": "VASP 6.6.1, with our DFT code for the band gap and the permittivities, and pydefect 0.10.1 for the correction", "known_error": "Seven anion vacancies' levels were 0.2 eV from measured ones on average."}, "notes": ["VASP then ran DD-RSH-CAM on three of the defect's structures and on the perfect cell, with the atoms held. Those are the states that were stable in r²SCAN or might become so, and the hybrid hasn't tested any other charge. The valence-band top is the perfect cell's highest level, moved by r²SCAN's step from its k-point to the true top, and the gap of 7.0 eV is DD-RSH-CAM's by our DFT code. DD-RSH-CAM's share of exact exchange falls from 100% at short range to 31% at long range, which is the inverse of the crystal's electronic permittivity, and is half way between at 0.4 Å. Where a band edge is made of d levels whose shell isn't full, DD-RSH-CAM's gap can be far too wide: by 1 to 3 eV in the monoxides from MnO to NiO (Liu et al., 2020, J. Phys.: Condens. Matter 32, 015502). In our tests it is 0.7 eV too wide in TiO₂, whose shell is empty, and in LiCoO₂, whose cobalt has no moment, it is 6.5 eV where HSE06 gives 4.2.", "The remaining notes are on the crystal's structure and ground state.", "A real form can lie above another if it is made at high pressure or temperature. DFT can also misrank two forms, as r²SCAN puts rutile above anatase, and hcp Co above bcc.", "In a wide-gap oxide of Ti, V, Nb, Ta, Mo or W, the gap in r²SCAN is typically 0 to 15% below the measured edge of absorption, by our tests."], "caution": "Some of these results are doubtful; see the notes after them.", "structure": {"cell": {"a": 7.366, "c": 10.569}, "sites": [["Y", "4e", 0.1865, 0.6865, 0.2615], ["Mo", "2a", 0, 0, 0], ["Mo", "4e", 0.2069, 0.7069, 0.6444], ["O", "4e", 0.1946, 0.6946, 0.4789], ["O", "4e", 0.3734, 0.8734, 0.6904], ["O", "8f", 0.0045, 0.225, 0.704], ["O", "8f", 0.0407, 0.8095, 0.0967]], "relaxed_in": "r²SCAN", "starting_structure": "a calculated one from the Materials Project"}, "values": {"host_band_gap_eV": 7.05, "stable_charges": [2, 1, 0], "further_charges_may_be_stable": true, "transition_levels": [{"charges": "+2/+1", "above_valence_band_eV": 4.23, "below_conduction_band_eV": 2.82}, {"charges": "+1/0", "above_valence_band_eV": 5.42, "below_conduction_band_eV": 1.63}]}, "ground_state": {"method": "r²SCAN", "program": "our DFT code", "energy_above_hull_meV_per_atom": 8, "magnetic_order": "none"}, "notes_on_the_results": {"notes": ["Charges from +2 to 0 were calculated, in a supercell of 68 atoms whose images lie 10.4 Å apart. There, at one mean-value k-point, away from Γ, VASP relaxed eight defect structures with PBEsol, and then, with r²SCAN, the best at each charge that the defect held. A relaxation stops, often at its first step in the second functional, once it is predicted to gain under 4 meV more in the first or 8 meV in the second, and that gain is counted. One that runs out of steps may have up to 50 meV left. The size correction (after Kumagai and Oba) uses a static permittivity of 8.0 to 8.3 by axis. Of three sites it is on the one that is lowest at a charge of +2, by 0.09 and 0.28 eV in PBEsol. Its other charges were started only there, and on another site its levels may differ. Of the four sites that O has, only three were calculated.", "As the Fermi level rises through the gap, the defect's charge goes from +2 to +1, then 0. (+2/+1) lies 4.23 eV above the valence-band top and 2.82 eV below the conduction-band bottom. (+1/0) lies 5.42 eV above the valence-band top and 1.63 eV below the conduction-band bottom. No negative state was found to be stable in the gap.", "Counting from the valence-band top, the study from r²SCAN's energies, in HSE06's gap of 5.0 eV, has (+2/+1) at 3.32 eV; (+1/0) at 4.01 eV. That puts (+2/+1) 1.70 eV and (+1/0) 1.01 eV below HSE06's conduction-band bottom.", "At a charge of +2, one O atom nearby moves 2.8 Å, into the empty site (so that the vacancy is then on that atom's site), and then has 1 Mo at 1.74 Å and 1 Y at 2.40 Å. At a charge of +1, with one unpaired electron and 84% of the atoms' spin on one Mo, one O atom nearby moves 3.0 Å, into the empty site (so that the vacancy is then on that atom's site), and then has 1 Mo at 1.76 Å and 1 Y at 2.27 Å. At a charge of 0, its nearest Mo (at first 1.76 Å away) moves about 0.05 Å inwards.", "At a charge of +1, DD-RSH-CAM leaves a force of 2.7 eV/Å, net of any in the perfect cell, on an atom, so that state might gain up to some tenths of an eV by relaxing.", "No run was made at a negative charge, since the search stops where PBEsol shows no level of the defect's own for more electrons, so such a state isn't ruled out.", "At a charge of +2 and +1 the vacancy has moved from the site that is named to a neighbouring one, which may be of another kind. Only the nearest neighbours are listed, so longer bonds may be left out.", "The remaining notes are on the crystal's structure and ground state.", "The crystal lies 8 meV per atom above another structure of this formula, one built by analogy with a form of Sm₂Mo₃O₁₂, in space group C2/c."]}, "run_times": {"this_property": ["Our DFT code, r²SCAN DFPT permittivity and Born charges with their ground state (34 atoms, 3×3×3 k-mesh, further k-points of its own for the field's response): 30 s on 16 vCPUs (Intel Xeon).", "Our DFT code, RPA@r²SCAN dielectric matrix at one q-point with its ground state (34 atoms, 2 k-points, 2,392 empty bands, 100 eV screening cutoff): 4.2 min on 16 vCPUs (Intel Xeon).", "Our DFT code, DD-RSH-CAM single point (34 atoms, 8 k-points): 2.0 min on 16 vCPUs (Intel Xeon).", "Our DFT code, DD-RSH-CAM's screened stand-in single point with band energies (34 atoms, 8 k-points, bands at 1 k-point): 2.9 min on 16 vCPUs (Intel Xeon).", "Our DFT code, r²SCAN single point (34 atoms, 3×3×3 k-mesh): 24 s on 4 vCPUs (Intel Xeon).", "Our DFT code, HSE06 single point with band energies (34 atoms, 8 k-points, bands at 1 k-point): 2.3 min on 16 vCPUs (Intel Xeon).", "Our DFT code, r²SCAN single point with band energies (34 atoms, 32 k-points, bands at 4 k-points): 42 s on 4 vCPUs (Intel Xeon).", "Our DFT code, r²SCAN DFPT Γ-point phonons, permittivity and Born charges with their ground state (34 atoms, 3×3×3 k-mesh, further k-points of its own for the field's response): 1.7 min on 16 vCPUs (AMD EPYC).", "pydefect, finite-size charge corrections, 10 runs: 2 to 3 s each on 4 vCPUs, summing to 22 s.", "Its runs, timed or not, include those on the perfect crystal, and the semilocal search for the defect's structures."]}}